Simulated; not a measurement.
{"material": "GaAs₀.₅₆₂₅Sb₀.₄₃₇₅/ZnS₀.₄₃₇₅Te₀.₅₆₂₅ on GaAs₀.₅₆₂₅Sb₀.₄₃₇₅(110)", "family": "junctions between semiconductors of different families", "design": {"substrate": "GaAs0.5625Sb0.4375", "face": "110", "first": "GaAs0.5625Sb0.4375", "second": "ZnS0.4375Te0.5625"}, "junction": "GaAs₀.₅₆₂₅Sb₀.₄₃₇₅/ZnS₀.₄₃₇₅Te₀.₅₆₂₅ on GaAs₀.₅₆₂₅Sb₀.₄₃₇₅(110)", "substrate": "GaAs0.5625Sb0.4375", "face": "110", "method": "VASP. Each layer is strained to the substrate's lattice and relaxed in r²SCAN+rVV10. Its band edges are HSE06's, plus the shift that spin–orbit coupling gives the valence edge in r²SCAN. A superlattice of the two, relaxed in r²SCAN, lines them up. An alloy's conduction edge is the centre of its lowest unfolded valley. Its valence edge comes from the centre of its cell's three top levels, split again by the standard three-band formula, with its parents' calculated splitting under this strain and the cell's own strength of spin–orbit coupling.", "check_against_measurements": {"summary": "Against 14 measured junctions between families, the barrier for holes missed by 0.38 eV on average and by up to 0.75. Ten have germanium or its tin alloy as one side, six of them from one laboratory, and all ten steps came out too large in size. Only two join a III–V to a II–VI, and both came out about 0.2 eV too small. The other two, with silicon and copper chloride, came out 0.6 eV too small, and silicon-rich layers were left out of these rules after that was seen. Ten were measured on (001), where the offset depends on the interface's make-up, and all were calculated on (110). Barriers for electrons missed by 0.34 on average, their changes were no better than predicting none, and the gaps weren't scored.", "properties": {"barrier for holes": {"bar": "missed, with values 0.38 eV off on average against a bar of 0.34, though its error in a change is 0.17 where predicting no change has 0.49", "least_change_taken_as_resolved": "0.65 eV"}}, "failed": {"barrier for electrons": "an error in a change of 0.34 eV, against a bar of 0.17 and 0.33 for predicting no change"}}, "limits": "The atoms are at rest and the interfaces abrupt. Each layer is taken as coherent and uniform, whether or not it could be grown so. This method's gaps are mostly too small, by up to about 0.3 eV in cubic III–V compounds, 0.5 in cubic II–VI ones and 0.9 in ZnO, so it can close a narrow gap that is really open. Real interfaces between families mix and dope each other, which is left out. Against the centre of the top levels in cells of 256 atoms, in r²SCAN without spin–orbit coupling, an alloy's valence edge was mostly within 0.04 eV, but up to 0.12 too low in alloys of very unlike anions, whose highest, partly localised level lay up to 0.18 above it. The small cell also mixes the valleys, so the conduction edge can lie 0.3 eV above the cell's lowest level, and is then uncertain by about 0.1.", "definition": "A barrier is the step in energy that a carrier meets in passing from the first layer into the second, as the mean of the superlattice's two interfaces. For electrons it is the second layer's conduction edge less the first's, and for holes the first layer's valence edge less the second's.", "barriers_eV": {"HSE06": {"electrons": 0.322, "holes": 0.782}, "HSE06 with spin–orbit coupling": {"electrons": 0.322, "holes": 0.798}}, "alignment_as_calculated": "of type I, with both carriers in the first layer, though its smaller barrier is near enough to zero for the method's error to change the type", "first_layer": {"material": "GaAs0.5625Sb0.4375", "cell": "one special quasirandom structure of 32 atoms", "unstrained_a_by_Vegards_law_A": 5.851, "mean_strain_in_plane_percent": 0.0, "strain_along_growth_axis_percent": 0.1, "mean_tensile_stress_in_plane_GPa": 0.0, "mean_bond_lengths_A": {"Ga–As": 2.474, "Ga–Sb": 2.617}, "band_gap_eV": {"HSE06": 0.913, "HSE06 with spin–orbit coupling": 0.747}, "HSE06_valleys_above_conduction_edge_eV": {"Γ": [0.0], "L": [0.37, 0.37, 0.36, 0.37], "Δ": [0.76, 0.75, 0.69], "X": [0.88, 0.87, 0.81]}, "splitting_of_top_two_valence_bands_from_its_parents_under_this_strain_eV": 0.0, "small_cells_own_highest_level_above_the_valence_edge_eV": 0.054, "structure_before_relaxing": {"cell_A": [[8.275, 0.0, 0.0], [0.0, 11.702, 0.0], [0.0, 0.0, 8.275]], "symbols": ["Ga", "As", "Ga", "As", "Ga", "Sb", "Ga", "As", "Ga", "As", "Ga", "As", "Ga", "Sb", "Ga", "Sb", "Ga", "As", "Ga", "As", "Ga", "As", "Ga", "Sb", "Ga", "As", "Ga", "Sb", "Ga", "Sb", "Ga", "Sb"], "positions_A": [[0.0, 0.0, 1.034], [0.0, 1.463, 3.103], [2.069, 2.926, 3.103], [2.069, 4.388, 1.034], [0.0, 0.0, 5.172], [0.0, 1.463, 7.24], [2.069, 2.926, 7.24], [2.069, 4.388, 5.172], [0.0, 5.851, 1.034], [0.0, 7.314, 3.103], [2.069, 8.776, 3.103], [2.069, 10.239, 1.034], [0.0, 5.851, 5.172], [0.0, 7.314, 7.24], [2.069, 8.776, 7.24], [2.069, 10.239, 5.172], [4.137, 0.0, 1.034], [4.137, 1.463, 3.103], [6.206, 2.926, 3.103], [6.206, 4.388, 1.034], [4.137, 0.0, 5.172], [4.137, 1.463, 7.24], [6.206, 2.926, 7.24], [6.206, 4.388, 5.172], [4.137, 5.851, 1.034], [4.137, 7.314, 3.103], [6.206, 8.776, 3.103], [6.206, 10.239, 1.034], [4.137, 5.851, 5.172], [4.137, 7.314, 7.24], [6.206, 8.776, 7.24], [6.206, 10.239, 5.172]]}, "structure_after_relaxing": {"cell_A": [[8.275, 0.0, 0.0], [0.0, 11.702, 0.0], [0.0, 0.0, 8.283]], "symbols": ["Ga", "As", "Ga", "As", "Ga", "Sb", "Ga", "As", "Ga", "As", "Ga", "As", "Ga", "Sb", "Ga", "Sb", "Ga", "As", "Ga", "As", "Ga", "As", "Ga", "Sb", "Ga", "As", "Ga", "Sb", "Ga", "Sb", "Ga", "Sb"], "positions_A": [[0.108, -0.004, 1.144], [0.032, 1.519, 3.063], [2.076, 2.931, 3.096], [2.085, 4.361, 1.077], [0.0, 0.107, 5.056], [0.017, 1.502, 7.276], [2.141, 3.038, 7.251], [2.087, 4.358, 5.128], [0.005, 5.728, 1.118], [0.035, 7.251, 3.067], [2.086, 8.697, 3.013], [2.092, 10.268, 1.103], [0.114, 5.824, 5.078], [0.041, 7.266, 7.271], [2.07, 8.892, 7.369], [2.084, 10.267, 5.14], [4.041, 0.08, 1.061], [4.109, 1.516, 3.078], [6.202, 2.837, 3.01], [6.188, 4.361, 1.091], [4.131, 0.185, 5.166], [4.097, 1.523, 7.286], [6.108, 2.95, 7.363], [6.194, 4.366, 5.142], [4.132, 5.75, 1.136], [4.105, 7.255, 3.068], [6.193, 8.589, 3.098], [6.195, 10.256, 1.083], [4.029, 5.845, 5.065], [4.102, 7.268, 7.272], [6.21, 8.778, 7.24], [6.187, 10.265, 5.117]]}}, "second_layer": {"material": "ZnS0.4375Te0.5625", "cell": "one special quasirandom structure of 32 atoms", "unstrained_a_by_Vegards_law_A": 5.774, "mean_strain_in_plane_percent": 1.33, "strain_along_growth_axis_percent": -0.82, "mean_tensile_stress_in_plane_GPa": 1.7, "mean_bond_lengths_A": {"Zn–S": 2.389, "Zn–Te": 2.626}, "band_gap_eV": {"HSE06": 2.018, "HSE06 with spin–orbit coupling": 1.867}, "HSE06_valleys_above_conduction_edge_eV": {"Γ": [0.0], "L": [0.83, 0.83, 0.96, 0.98], "X": [1.12, 1.12, 1.03], "Δ": [1.19, 1.19, 1.13]}, "splitting_of_top_two_valence_bands_from_its_parents_under_this_strain_eV": 0.098, "small_cells_own_highest_level_above_the_valence_edge_eV": 0.087, "structure_before_relaxing": {"cell_A": [[8.275, 0.0, 0.0], [0.0, 11.702, 0.0], [0.0, 0.0, 8.101]], "symbols": ["Zn", "S", "Zn", "S", "Zn", "Te", "Zn", "Te", "Zn", "S", "Zn", "S", "Zn", "Te", "Zn", "S", "Zn", "Te", "Zn", "Te", "Zn", "Te", "Zn", "Te", "Zn", "S", "Zn", "S", "Zn", "Te", "Zn", "Te"], "positions_A": [[0.0, 0.0, 1.013], [0.0, 1.463, 3.038], [2.069, 2.926, 3.038], [2.069, 4.388, 1.013], [0.0, 0.0, 5.063], [0.0, 1.463, 7.088], [2.069, 2.926, 7.088], [2.069, 4.388, 5.063], [0.0, 5.851, 1.013], [0.0, 7.314, 3.038], [2.069, 8.776, 3.038], [2.069, 10.239, 1.013], [0.0, 5.851, 5.063], [0.0, 7.314, 7.088], [2.069, 8.776, 7.088], [2.069, 10.239, 5.063], [4.137, 0.0, 1.013], [4.137, 1.463, 3.038], [6.206, 2.926, 3.038], [6.206, 4.388, 1.013], [4.137, 0.0, 5.063], [4.137, 1.463, 7.088], [6.206, 2.926, 7.088], [6.206, 4.388, 5.063], [4.137, 5.851, 1.013], [4.137, 7.314, 3.038], [6.206, 8.776, 3.038], [6.206, 10.239, 1.013], [4.137, 5.851, 5.063], [4.137, 7.314, 7.088], [6.206, 8.776, 7.088], [6.206, 10.239, 5.063]]}, "structure_after_relaxing": {"cell_A": [[8.275, 0.0, 0.0], [0.0, 11.702, 0.0], [0.0, 0.0, 8.099]], "symbols": ["Zn", "S", "Zn", "S", "Zn", "Te", "Zn", "Te", "Zn", "S", "Zn", "S", "Zn", "Te", "Zn", "S", "Zn", "Te", "Zn", "Te", "Zn", "Te", "Zn", "Te", "Zn", "S", "Zn", "S", "Zn", "Te", "Zn", "Te"], "positions_A": [[0.024, -0.177, 1.164], [0.082, 1.366, 2.977], [1.929, 2.884, 2.875], [2.038, 4.452, 1.105], [0.18, -0.024, 4.89], [0.047, 1.382, 7.126], [2.052, 3.08, 7.282], [2.042, 4.435, 5.005], [0.155, 5.893, 1.173], [0.041, 7.422, 2.973], [2.056, 8.765, 3.006], [2.049, 10.201, 1.088], [0.007, 6.067, 4.887], [0.052, 7.405, 7.133], [2.05, 9.056, 7.089], [2.028, 10.186, 4.972], [4.145, -0.318, 1.061], [4.106, 1.406, 2.99], [6.406, 2.694, 3.033], [6.224, 4.433, 1.084], [3.937, -0.162, 5.027], [4.069, 1.372, 7.137], [6.192, 2.899, 7.08], [6.226, 4.444, 4.98], [3.971, 5.857, 1.183], [4.079, 7.417, 2.97], [6.196, 8.633, 2.899], [6.241, 10.201, 1.118], [4.12, 6.025, 4.866], [4.095, 7.407, 7.126], [6.23, 8.911, 7.275], [6.228, 10.217, 5.003]]}}, "superlattice_before_relaxing": {"cell_A": [[8.275, 0.0, 0.0], [0.0, 11.702, 0.0], [0.0, 0.0, 32.763]], "symbols": ["Ga", "As", "Ga", "As", "Ga", "Sb", "Ga", "As", "Ga", "As", "Ga", "As", "Ga", "Sb", "Ga", "Sb", "Ga", "As", "Ga", "As", "Ga", "As", "Ga", "Sb", "Ga", "As", "Ga", "Sb", "Ga", "Sb", "Ga", "Sb", "Ga", "As", "Ga", "As", "Ga", "Sb", "Ga", "As", "Ga", "As", "Ga", "As", "Ga", "Sb", "Ga", "Sb", "Ga", "As", "Ga", "As", "Ga", "As", "Ga", "Sb", "Ga", "As", "Ga", "Sb", "Ga", "Sb", "Ga", "Sb", "Zn", "S", "Zn", "S", "Zn", "Te", "Zn", "Te", "Zn", "S", "Zn", "S", "Zn", "Te", "Zn", "S", "Zn", "Te", "Zn", "Te", "Zn", "Te", "Zn", "Te", "Zn", "S", "Zn", "S", "Zn", "Te", "Zn", "Te", "Zn", "S", "Zn", "S", "Zn", "Te", "Zn", "Te", "Zn", "S", "Zn", "S", "Zn", "Te", "Zn", "S", "Zn", "Te", "Zn", "Te", "Zn", "Te", "Zn", "Te", "Zn", "S", "Zn", "S", "Zn", "Te", "Zn", "Te"], "positions_A": [[0.108, 11.698, 1.144], [0.032, 1.519, 3.063], [2.076, 2.931, 3.096], [2.085, 4.361, 1.077], [0.0, 0.107, 5.056], [0.017, 1.502, 7.276], [2.141, 3.038, 7.251], [2.087, 4.358, 5.128], [0.005, 5.728, 1.118], [0.035, 7.251, 3.067], [2.086, 8.697, 3.013], [2.092, 10.268, 1.103], [0.114, 5.824, 5.078], [0.041, 7.266, 7.271], [2.07, 8.892, 7.369], [2.084, 10.267, 5.14], [4.041, 0.08, 1.061], [4.109, 1.516, 3.078], [6.202, 2.837, 3.01], [6.188, 4.361, 1.091], [4.131, 0.185, 5.166], [4.097, 1.523, 7.286], [6.108, 2.95, 7.363], [6.194, 4.366, 5.142], [4.132, 5.75, 1.136], [4.105, 7.255, 3.068], [6.193, 8.589, 3.098], [6.195, 10.256, 1.083], [4.029, 5.845, 5.065], [4.102, 7.268, 7.272], [6.21, 8.778, 7.24], [6.187, 10.265, 5.117], [0.108, 11.698, 9.427], [0.032, 1.519, 11.346], [2.076, 2.931, 11.379], [2.085, 4.361, 9.36], [0.0, 0.107, 13.339], [0.017, 1.502, 15.559], [2.141, 3.038, 15.534], [2.087, 4.358, 13.411], [0.005, 5.728, 9.401], [0.035, 7.251, 11.35], [2.086, 8.697, 11.296], [2.092, 10.268, 9.386], [0.114, 5.824, 13.361], [0.041, 7.266, 15.554], [2.07, 8.892, 15.652], [2.084, 10.267, 13.423], [4.041, 0.08, 9.344], [4.109, 1.516, 11.361], [6.202, 2.837, 11.293], [6.188, 4.361, 9.374], [4.131, 0.185, 13.449], [4.097, 1.523, 15.569], [6.108, 2.95, 15.646], [6.194, 4.366, 13.426], [4.132, 5.75, 9.419], [4.105, 7.255, 11.351], [6.193, 8.589, 11.381], [6.195, 10.256, 9.366], [4.029, 5.845, 13.348], [4.102, 7.268, 15.555], [6.21, 8.778, 15.523], [6.187, 10.265, 13.4], [0.024, 11.525, 17.73], [0.082, 1.366, 19.544], [1.929, 2.884, 19.441], [2.038, 4.452, 17.671], [0.18, 11.678, 21.456], [0.047, 1.382, 23.692], [2.052, 3.08, 23.848], [2.042, 4.435, 21.571], [0.155, 5.893, 17.739], [0.041, 7.422, 19.54], [2.056, 8.765, 19.572], [2.049, 10.201, 17.654], [0.007, 6.067, 21.453], [0.052, 7.405, 23.699], [2.05, 9.056, 23.655], [2.028, 10.186, 21.538], [4.145, 11.384, 17.628], [4.106, 1.406, 19.556], [6.406, 2.694, 19.599], [6.224, 4.433, 17.65], [3.937, 11.54, 21.593], [4.069, 1.372, 23.703], [6.192, 2.899, 23.646], [6.226, 4.444, 21.547], [3.971, 5.857, 17.749], [4.079, 7.417, 19.536], [6.196, 8.633, 19.465], [6.241, 10.201, 17.684], [4.12, 6.025, 21.432], [4.095, 7.407, 23.693], [6.23, 8.911, 23.841], [6.228, 10.217, 21.569], [0.024, 11.525, 25.828], [0.082, 1.366, 27.642], [1.929, 2.884, 27.54], [2.038, 4.452, 25.77], [0.18, 11.678, 29.555], [0.047, 1.382, 31.79], [2.052, 3.08, 31.946], [2.042, 4.435, 29.67], [0.155, 5.893, 25.837], [0.041, 7.422, 27.638], [2.056, 8.765, 27.67], [2.049, 10.201, 25.753], [0.007, 6.067, 29.552], [0.052, 7.405, 31.798], [2.05, 9.056, 31.753], [2.028, 10.186, 29.636], [4.145, 11.384, 25.726], [4.106, 1.406, 27.655], [6.406, 2.694, 27.697], [6.224, 4.433, 25.749], [3.937, 11.54, 29.692], [4.069, 1.372, 31.802], [6.192, 2.899, 31.745], [6.226, 4.444, 29.645], [3.971, 5.857, 25.847], [4.079, 7.417, 27.634], [6.196, 8.633, 27.564], [6.241, 10.201, 25.783], [4.12, 6.025, 29.531], [4.095, 7.407, 31.791], [6.23, 8.911, 31.939], [6.228, 10.217, 29.667]]}, "superlattice_after_relaxing": {"cell_A": [[8.275, 0.0, 0.0], [0.0, 11.702, 0.0], [0.0, 0.0, 32.763]], "symbols": ["Ga", "As", "Ga", "As", "Ga", "Sb", "Ga", "As", "Ga", "As", "Ga", "As", "Ga", "Sb", "Ga", "Sb", "Ga", "As", "Ga", "As", "Ga", "As", "Ga", "Sb", "Ga", "As", "Ga", "Sb", "Ga", "Sb", "Ga", "Sb", "Ga", "As", "Ga", "As", "Ga", "Sb", "Ga", "As", "Ga", "As", "Ga", "As", "Ga", "Sb", "Ga", "Sb", "Ga", "As", "Ga", "As", "Ga", "As", "Ga", "Sb", "Ga", "As", "Ga", "Sb", "Ga", "Sb", "Ga", "Sb", "Zn", "S", "Zn", "S", "Zn", "Te", "Zn", "Te", "Zn", "S", "Zn", "S", "Zn", "Te", "Zn", "S", "Zn", "Te", "Zn", "Te", "Zn", "Te", "Zn", "Te", "Zn", "S", "Zn", "S", "Zn", "Te", "Zn", "Te", "Zn", "S", "Zn", "S", "Zn", "Te", "Zn", "Te", "Zn", "S", "Zn", "S", "Zn", "Te", "Zn", "S", "Zn", "Te", "Zn", "Te", "Zn", "Te", "Zn", "Te", "Zn", "S", "Zn", "S", "Zn", "Te", "Zn", "Te"], "positions_A": [[0.103, 11.712, 1.232], [0.032, 1.614, 3.08], [2.077, 3.027, 3.163], [2.07, 4.426, 1.142], [0.0, 0.184, 5.067], [0.02, 1.573, 7.295], [2.143, 3.11, 7.312], [2.092, 4.435, 5.197], [0.01, 5.779, 1.225], [0.034, 7.332, 3.127], [2.074, 8.772, 3.004], [2.075, 10.283, 1.056], [0.115, 5.89, 5.126], [0.043, 7.353, 7.304], [2.069, 8.982, 7.387], [2.086, 10.343, 5.144], [4.04, 0.009, 1.318], [4.111, 1.608, 3.17], [6.203, 2.94, 3.03], [6.208, 4.427, 1.084], [4.134, 0.262, 5.231], [4.098, 1.594, 7.333], [6.11, 3.021, 7.386], [6.191, 4.442, 5.175], [4.131, 5.781, 1.185], [4.106, 7.338, 3.077], [6.202, 8.667, 3.143], [6.206, 10.27, 1.1], [4.03, 5.929, 5.083], [4.102, 7.357, 7.295], [6.213, 8.865, 7.306], [6.187, 10.339, 5.171], [0.108, 11.777, 9.453], [0.03, 1.607, 11.366], [2.075, 3.023, 11.426], [2.082, 4.448, 9.407], [0.006, 0.186, 13.347], [0.018, 1.45, 15.628], [2.135, 3.005, 15.531], [2.089, 4.438, 13.483], [0.005, 5.816, 9.43], [0.035, 7.317, 11.39], [2.085, 8.756, 11.335], [2.089, 10.339, 9.421], [0.112, 5.92, 13.418], [0.053, 7.345, 15.615], [2.069, 8.948, 15.646], [2.089, 10.355, 13.435], [4.04, 0.148, 9.371], [4.111, 1.613, 11.348], [6.205, 2.933, 11.291], [6.193, 4.448, 9.377], [4.129, 0.267, 13.391], [4.094, 1.469, 15.537], [6.106, 2.864, 15.499], [6.195, 4.45, 13.423], [4.134, 5.831, 9.441], [4.107, 7.319, 11.392], [6.196, 8.659, 11.477], [6.196, 10.328, 9.449], [4.033, 5.946, 13.419], [4.094, 7.337, 15.652], [6.215, 8.849, 15.652], [6.186, 10.344, 13.504], [0.023, 11.508, 17.647], [0.079, 1.279, 19.541], [1.928, 2.786, 19.387], [2.061, 4.325, 17.589], [0.179, 11.599, 21.445], [0.039, 1.32, 23.665], [2.047, 3.013, 23.792], [2.041, 4.361, 21.506], [0.184, 5.815, 17.675], [0.045, 7.353, 19.505], [2.064, 8.701, 19.575], [2.08, 10.186, 17.67], [0.011, 6.002, 21.416], [0.048, 7.323, 23.67], [2.046, 8.975, 23.636], [2.029, 10.117, 21.53], [4.154, 11.492, 17.377], [4.11, 1.32, 19.48], [6.405, 2.602, 19.596], [6.211, 4.363, 17.673], [3.939, 11.472, 21.536], [4.066, 1.307, 23.659], [6.185, 2.839, 23.63], [6.228, 4.378, 21.524], [3.95, 5.799, 17.732], [4.077, 7.35, 19.537], [6.185, 8.573, 19.422], [6.213, 10.158, 17.617], [4.12, 5.955, 21.415], [4.089, 7.329, 23.668], [6.225, 8.827, 23.791], [6.225, 10.145, 21.526], [0.02, 11.457, 25.79], [0.072, 1.281, 27.618], [1.924, 2.788, 27.494], [2.032, 4.363, 25.723], [0.17, 11.593, 29.536], [0.037, 1.414, 31.718], [2.058, 3.07, 31.901], [2.044, 4.357, 29.588], [0.148, 5.803, 25.801], [0.039, 7.349, 27.598], [2.052, 8.701, 27.628], [2.048, 10.137, 25.718], [0.015, 5.977, 29.501], [0.057, 7.3, 31.773], [2.063, 9.016, 31.729], [2.029, 10.112, 29.604], [4.145, 11.329, 25.694], [4.102, 1.317, 27.665], [6.398, 2.619, 27.698], [6.209, 4.355, 25.744], [3.946, 11.469, 29.738], [4.1, 1.415, 31.819], [6.214, 3.011, 31.892], [6.234, 4.369, 29.648], [3.951, 5.783, 25.812], [4.075, 7.348, 27.589], [6.191, 8.559, 27.478], [6.237, 10.136, 25.712], [4.125, 5.917, 29.451], [4.088, 7.293, 31.713], [6.215, 8.791, 31.78], [6.224, 10.138, 29.566]]}, "run_times": ["r²SCAN+rVV10 relaxation of a strained layer in VASP, 2 runs (32 atoms): 2,325 to 4,039 s each on 16 vCPUs (AMD EPYC, Intel Xeon).", "r²SCAN and HSE06 levels of a strained layer in VASP, 2 runs (32 atoms): 2,222 to 3,672 s each on 16 vCPUs (AMD EPYC).", "r²SCAN levels of a strained layer, without and with spin–orbit coupling, in VASP, 2 runs (32 atoms): 635 to 1,087 s each on 16 vCPUs (AMD EPYC).", "r²SCAN relaxation of the superlattice in VASP, 2 runs (128 atoms): 2,507 to 5,026 s each on 60 vCPUs (Intel Xeon)."]}